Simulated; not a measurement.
{"material": "amorphous Hf₈₁La₁₃Si₆ oxide", "family": "amorphous high-κ oxides", "design": {"base": "Hf", "second": "Si", "second_percent": 6, "third": "La", "third_percent": 13, "fourth": null, "fourth_percent": 0, "nitrogen": 0}, "nominal_atomic_percent": {"Hf": 27.6, "La": 4.43, "O": 65.93, "Si": 2.04}, "method": "One cell of this glass, which learned potentials quenched from the melt and DFT then relaxed. One cell's values scatter about the glass's. Springs kept the hot anions from pairing. So fast a quench leaves more disorder than a real glass has, and the composition may really crystallise or unmix. VASP then calculated the cells in r²SCAN+rVV10 at one k-point, without spin. A cell counts as relaxed if no force is over 0.15 eV/Å. A learned potential proposes how the ions follow a strain or a field, and directions in which it slides are pinned. That can leave one cell's modulus a fifth too high. The moduli are Voigt's averages, an upper bound. Neighbours are counted within 1.32 times the cation's usual distance to its three nearest anions, and their means are over the cations. The mean bond length averages each kind of bond's median. The formation energy is from the elements' crystals and molecules, whose runs had their own cutoff and k-meshes, with no correction. The electrons' responses are plain r²SCAN's. The spectrum is of independent electrons on a finer mesh, with the empty bands raised by HSE06's shift. Tauc's line is fitted where α is 30,000 to 200,000 per cm, and no gap is given where it ends well below the cells' lowest transitions. The index is at 633 nm, from ε∞ in a finite field, with that spectrum's dispersion.", "check_against_measurements": {"summary": "Against measurements on dense films and bulk glasses of oxides and oxynitrides, this method's mean error, and its root-mean-square error in a change, were: density 1% low and 5% (45 cases); Young's modulus 18% low and 21% (29 cases); index 1% high and 3% (34 cases); dielectric constant κ 3% low and 37% (76 cases); Tauc gap 13% low and 23% (31 cases, and 1 with no value). Over amorphous materials of all sorts, they were 1% high and 2% for 50 bond lengths, and 1% high and 13% for 53 coordination numbers. No formation energy or thermal conductivity was compared.", "properties": {"density": {"bar": "met", "least_change_taken_as_resolved": "12%"}, "Young's modulus": {"bar": "missed, with an error in a change of 21% (23% among films), against a bar of 11% and 64% for predicting no change", "least_change_taken_as_resolved": "26%"}, "refractive index": {"bar": "missed, with an error in a change of 4.1% among films, against a bar of 3.5% and 19% for predicting no change", "least_change_taken_as_resolved": "7%"}, "dielectric constant κ": {"bar": "missed, with an error in a change of 37% (45% among films), against a bar of 15% and 90% for predicting no change", "least_change_taken_as_resolved": "57%"}, "Tauc gap": {"bar": "missed, with an error in a change of 23%, against a bar of 9% and 39% for predicting no change", "least_change_taken_as_resolved": "26%"}, "mean bond length": {"bar": "missed, with an error in a change of 2.7% among films, against a bar of 2% and 22% for predicting no change", "least_change_taken_as_resolved": "4%"}, "mean coordination number": {"bar": "missed, with an error in a change of 13% (15% among films), against a bar of 10% and 69% for predicting no change", "least_change_taken_as_resolved": "17%"}}}, "atoms_in_the_cell": {"Hf": 27, "La": 6, "O": 67, "Si": 2}, "density_g_per_cm3": 8.217, "youngs_modulus_gpa": 118.665, "mean_coordination": 6.2, "mean_bond_length_angstrom": 2.152, "formation_energy_ev_per_atom": -3.702, "static_dielectric_constant": 19.378, "refractive_index": 2.02, "tauc_gap_ev": 5.82, "bulk_modulus_gpa": 109.711, "shear_modulus_gpa": 44.958, "electronic_dielectric_constant": 3.971, "hse06_gap_between_levels_at_gamma_ev": 5.623, "failures": [], "structure_from_the_learned_potential": {"cubic_cell_side_angstrom": 11.149, "positions_angstrom": {"Hf": [[10.997, 9.187, 4.438], [0.139, 6.13, 4.966], [4.679, 11.013, 6.618], [3.548, 1.34, 1.713], [2.387, 8.078, 9.951], [10.09, 10.854, 7.506], [9.774, 0.914, 2.625], [0.013, 2.341, 8.697], [3.687, 2.969, 8.393], [2.724, 8.213, 6.638], [1.907, 6.671, 2.065], [6.912, 5.182, 4.7], [0.675, 5.901, 8.226], [9.242, 5.597, 2.672], [7.568, 3.609, 8.273], [7.652, 9.156, 2.253], [1.286, 3.564, 3.059], [3.078, 9.806, 3.422], [5.758, 8.212, 4.78], [7.122, 9.871, 8.307], [11.036, 9.359, 1.335], [8.969, 0.071, 10.967], [1.779, 4.221, 10.921], [7.731, 11.006, 5.264], [4.516, 2.264, 4.563], [5.074, 7.128, 1.562], [3.35, 5.176, 5.452]], "La": [[8.73, 6.963, 7.079], [8.307, 7.014, 10.661], [5.052, 10.194, 10.879], [9.761, 3.005, 5.596], [5.178, 6.263, 9.062], [5.836, 3.458, 0.444]], "O": [[10.821, 0.122, 0.909], [8.563, 1.336, 4.168], [7.642, 9.175, 4.32], [6.378, 9.669, 6.392], [9.267, 4.913, 0.716], [6.681, 6.785, 5.959], [0.879, 4.959, 1.488], [10.716, 5.092, 6.583], [4.073, 7.039, 5.551], [9.415, 9.244, 0.064], [1.23, 8.051, 0.579], [2.712, 10.117, 9.924], [3.476, 10.508, 1.529], [7.616, 3.888, 6.222], [6.768, 8.049, 8.981], [9.034, 9.208, 7.992], [1.841, 6.045, 10.034], [7.415, 5.485, 8.66], [5.26, 10.834, 8.468], [9.743, 9.867, 2.885], [10.119, 6.414, 8.997], [3.497, 5.685, 1.383], [1.32, 7.865, 8.201], [2.178, 1.402, 8.846], [9.561, 3.295, 8.057], [5.663, 3.145, 8.811], [4.169, 9.525, 5.237], [1.916, 5.595, 3.886], [6.07, 5.812, 0.221], [3.332, 7.91, 2.728], [8.936, 6.032, 4.67], [4.107, 7.857, 10.963], [7.937, 11.075, 1.625], [10.715, 4.488, 3.764], [10.59, 7.808, 5.815], [1.731, 9.078, 5.068], [7.698, 4.439, 2.986], [1.395, 3.898, 8.749], [3.63, 3.761, 10.32], [1.123, 9.957, 2.863], [8.106, 0.443, 7.153], [9.872, 0.867, 9.344], [0.041, 7.386, 3.159], [3.691, 4.667, 7.382], [6.593, 8.411, 0.678], [5.598, 9.069, 2.859], [0.589, 10.438, 8.506], [5.906, 0.818, 5.117], [2.663, 3.308, 4.557], [0.082, 1.984, 3.429], [9.916, 10.508, 5.506], [4.893, 2.584, 2.586], [3.388, 0.725, 3.749], [2.825, 10.368, 7.279], [4.052, 1.829, 6.659], [2.084, 2.691, 1.357], [8.063, 3.205, 10.314], [7.29, 10.825, 10.057], [9.198, 2.171, 1.139], [4.795, 1.355, 0.194], [8.665, 7.356, 1.941], [1.755, 6.297, 6.337], [10.918, 3.276, 10.63], [5.929, 6.567, 3.421], [11.047, 1.499, 6.894], [5.108, 4.22, 4.944], [3.829, 7.919, 8.327]], "Si": [[2.101, 10.92, 8.646], [9.394, 3.421, 0.098]]}}, "structure_relaxed_by_dft": {"cubic_cell_side_angstrom": 11.107, "positions_angstrom": {"Hf": [[10.942, 9.152, 4.399], [0.174, 6.117, 4.991], [4.637, 10.972, 6.572], [3.542, 1.331, 1.711], [2.355, 8.052, 9.901], [10.057, 10.833, 7.488], [9.728, 0.934, 2.633], [0.07, 2.352, 8.703], [3.671, 2.951, 8.374], [2.706, 8.168, 6.611], [1.786, 6.677, 2.076], [6.935, 5.17, 4.62], [0.671, 5.862, 8.228], [9.329, 5.596, 2.63], [7.553, 3.558, 8.225], [7.642, 9.137, 2.229], [1.281, 3.56, 3.086], [3.088, 9.737, 3.384], [5.735, 8.177, 4.765], [7.089, 9.816, 8.261], [10.969, 9.388, 1.264], [8.884, 0.184, 10.932], [1.921, 4.313, 11.014], [7.712, 10.97, 5.247], [4.514, 2.256, 4.553], [5.047, 7.12, 1.534], [3.378, 5.145, 5.444]], "La": [[8.703, 6.885, 7.037], [8.278, 6.989, 10.605], [5.033, 10.153, 10.804], [9.745, 2.98, 5.601], [5.115, 6.173, 9.053], [5.929, 3.392, 0.483]], "O": [[10.773, 0.187, 0.884], [8.526, 1.358, 4.17], [7.628, 9.149, 4.276], [6.351, 9.634, 6.348], [9.151, 4.917, 0.662], [6.667, 6.754, 5.914], [0.696, 4.959, 1.565], [10.621, 5.131, 6.601], [4.068, 7.011, 5.524], [9.295, 9.286, 0.08], [1.179, 8.03, 0.552], [2.712, 10.08, 9.887], [3.45, 10.459, 1.502], [7.615, 3.911, 6.189], [6.706, 8.025, 8.991], [8.982, 9.162, 7.909], [1.839, 6.048, 9.973], [7.383, 5.43, 8.674], [5.218, 10.785, 8.417], [9.707, 9.849, 2.841], [10.081, 6.406, 9.021], [3.201, 5.543, 1.212], [1.29, 7.844, 8.155], [2.178, 1.386, 8.817], [9.558, 3.277, 8.025], [5.667, 3.072, 8.749], [4.141, 9.474, 5.214], [1.941, 5.584, 3.881], [5.97, 5.744, 0.272], [3.314, 7.81, 2.68], [8.912, 6.044, 4.613], [4.063, 7.806, 10.934], [7.865, 11.081, 1.647], [10.7, 4.452, 3.863], [10.557, 7.805, 5.802], [1.731, 8.973, 4.995], [7.751, 4.423, 2.937], [1.467, 3.888, 8.704], [3.705, 3.765, 10.283], [1.119, 9.867, 2.816], [8.079, 0.462, 7.137], [9.859, 0.869, 9.313], [11.092, 7.296, 3.165], [3.748, 4.661, 7.372], [6.522, 8.363, 0.708], [5.535, 9.05, 2.864], [0.569, 10.367, 8.517], [5.895, 0.826, 5.106], [2.665, 3.294, 4.567], [0.096, 1.967, 3.439], [9.892, 10.5, 5.465], [4.897, 2.572, 2.575], [3.394, 0.695, 3.734], [2.784, 10.314, 7.233], [4.013, 1.822, 6.624], [2.103, 2.716, 1.391], [8.072, 3.09, 10.247], [7.251, 10.813, 9.991], [9.163, 2.2, 1.156], [4.789, 1.345, 0.195], [8.674, 7.345, 1.913], [1.774, 6.219, 6.357], [10.906, 3.309, 10.597], [5.892, 6.533, 3.374], [11.053, 1.483, 6.892], [5.123, 4.199, 4.902], [3.8, 7.87, 8.299]], "Si": [[2.08, 10.868, 8.611], [9.383, 3.425, 0.082]]}}, "run_times": ["melt and quench on the learned potential PET-MAD-S 1.6 (with VASP's single points, to correct its pressure), 6 runs (97 to 102 atoms): 5,794 to 7,443 s each on 4 vCPUs (AMD EPYC).", "r²SCAN+rVV10 relaxation in VASP, 6 runs (97 to 102 atoms): 639 to 1,942 s each on 16 vCPUs (AMD EPYC).", "r²SCAN response to a field in VASP, 4 runs (97 to 102 atoms): 2,532 to 3,478 s each on 16 vCPUs (AMD EPYC).", "r²SCAN+rVV10 force constants in VASP, 4 runs (97 to 102 atoms): 809 to 1,125 s each on 16 vCPUs (AMD EPYC).", "r²SCAN+rVV10 elastic constants in VASP, 6 runs (97 to 102 atoms): 1,278 to 2,686 s each on 16 vCPUs (AMD EPYC, Intel Xeon).", "HSE06 levels in VASP, 4 runs (97 to 102 atoms): 297 to 507 s each on 16 vCPUs (AMD EPYC).", "r²SCAN optical spectrum in VASP, 4 runs (97 to 102 atoms): 771 to 1,336 s each on 16 vCPUs (AMD EPYC)."]}